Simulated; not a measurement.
{"formula": "CaCrO4", "space_group": "I4_1/amd", "property": "point defect", "of": {"defect": "interstitial H"}, "method": {"name": "HSE06 supercell at one k-point, with the atoms held where r²SCAN left them after a search in PBEsol, and corrected for its size", "program": "VASP 6.6.1, with our DFT code for the band gap and the permittivities, and pydefect 0.10.1 for the correction"}, "notes": ["Charges from +1 to −1 were calculated, in a supercell of 48 atoms whose images lie 9.6 Å apart. There, at one mean-value k-point, away from Γ, VASP relaxed eleven defect structures with PBEsol, and then, with r²SCAN, the best at each charge that the defect held. A relaxation stops, often at its first step in the second functional, once it is predicted to gain under 4 meV more in the first or 8 meV in the second, and that gain is counted. One that runs out of steps may have up to 50 meV left. The size correction (after Kumagai and Oba) uses a static permittivity of 7.0 to 9.9 by axis.", "Only its likeliest places were calculated, so a lower one may have been missed. Only the nearest neighbours are listed, so longer bonds may be left out.", "In such a compound of Cr, HSE06's gap may be too wide as well as too narrow, and the levels' depths err with it.", "The remaining notes are on the crystal's structure and ground state.", "In a chromate or an alkali metal's vanadate, the gap in r²SCAN can be too wide, as four were by 15 to 23% in our tests."], "caution": "Some of these results are doubtful; see the notes after them.", "structure": {"origin_choice": 2, "cell": {"a": 7.23, "c": 6.254}, "sites": [["Ca", "4a", 0, 0.75, 0.125], ["Cr", "4b", 0, 0.25, 0.375], ["O", "16h", 0, 0.0702, 0.2154]], "relaxed_in": "r²SCAN", "starting_structure": "a measured one from the Crystallography Open Database"}, "values": {"host_band_gap_eV": 3.69, "stable_charges": [1, 0], "transition_levels": [{"charges": "+1/0", "above_valence_band_eV": 2.17, "below_conduction_band_eV": 1.52}]}, "ground_state": {"method": "r²SCAN", "program": "our DFT code", "energy_above_hull_meV_per_atom": 0, "magnetic_order": "none"}, "notes_on_the_results": {"notes": ["VASP then ran HSE06 on two of the defect's structures and on the perfect cell, with the atoms held. Those are the states that were stable in r²SCAN or might become so, and the hybrid hasn't tested any other charge. The valence-band top is the perfect cell's highest level, moved by r²SCAN's step from its k-point to the true top, and the gap of 3.7 eV is HSE06's by our DFT code.", "As the Fermi level rises through the gap, the defect's charge goes from +1 to 0. (+1/0) lies 2.17 eV above the valence-band top and 1.52 eV below the conduction-band bottom. No negative state was found to be stable in the gap.", "Counting from the valence-band top, the study from r²SCAN's energies, in the same gap, has (+1/0) at 2.48 eV.", "At a charge of +1, it has 1 O at 1.01 Å. At a charge of 0, with one unpaired electron and 82% of the atoms' spin on one Cr, it has 1 O at 1.01 Å.", "At a charge of 0, HSE06 leaves a force of 0.9 eV/Å, net of any in the perfect cell, on an atom, so that state might gain up to some tenths of an eV by relaxing."], "on_the_method": {"known_error": "This sort of defect wasn't checked systematically, but donors' levels deeper than 0.1 eV were 0.3 eV from measured ones on average, and anion vacancies' 0.5 eV."}}, "run_times": {"this_property": ["Our DFT code, r²SCAN single point (12 atoms, 4×4×4 k-mesh): 8 s on 4 vCPUs (Intel Xeon Platinum 8488C).", "Our DFT code, HSE06 single point (12 atoms, 4×4×4 k-mesh): 18 s on 16 vCPUs (Intel Xeon).", "Our DFT code, r²SCAN single point with band energies (12 atoms, 5×5×5 k-mesh, bands at 4 k-points): 8 s on 4 vCPUs (Intel Xeon).", "Our DFT code, r²SCAN DFPT Γ-point phonons, permittivity and Born charges with their ground state (12 atoms, 5×5×5 k-mesh, further k-points of its own for the field's response): 21 s on 16 vCPUs (AMD EPYC).", "pydefect, finite-size charge corrections, 12 runs: 2 s each on 4 vCPUs, summing to 24 s.", "Its runs, timed or not, include those on the perfect crystal, and the semilocal search for the defect's structures."]}}